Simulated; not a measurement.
{"formula": "MnAu7", "space_group": "Fm-3m", "property": "relaxed structure and formation energy", "method": {"name": "r²SCAN", "program": "our DFT code", "known_error": "On magnetic metals in our tests, it missed measured formation enthalpies by 0.08 eV per atom and volumes by 2% on average. Its competing phases and elements may have used any of our builds. Put on one zero, their energies agreed within 0.13 meV per atom in nine of ten, but about one magnetic run in fifty ended in another state."}, "notes": ["A learned potential took the relaxation's first steps, and DFT finished it. No distortion of lower symmetry was looked for, except any that an order of spins or orbitals brings, so the crystal may be unstable against one.", "The values with spin–orbit coupling rest on a further run, with no atom moved and the spins started along c. All the others leave it out.", "The hull is built from a list of measured and predicted phases of these elements, in the same method. Most of those were relaxed by a learned potential and then loosely by DFT, which in a few left the potential's cell as it was.", "In our tests the cohesive energies of 22 transition metals missed by 0.4 eV per atom on average, and a compound carries its elements' errors in proportion.", "The states at the Fermi level are averaged over about 0.1 eV.", "A label such as Au1 counts that element's sites, in the structure's order.", "The formation energy is relative to antiferromagnetic δ-Mn (lower in r²SCAN than its usual form) and fcc Au.", "r²SCAN can give a metal moments that are too large, or that the real one lacks, and can choose the wrong order."], "values": {"formation_energy_eV_per_atom": -0.081, "energy_above_hull_meV_per_atom": 43, "cohesive_energy_eV_per_atom": 3.48, "band_gap_eV": 0.0, "states_at_fermi_level_per_eV_per_atom": 0.36, "unenhanced_sommerfeld_coefficient_mJ_per_K2_per_mol_of_atoms": 0.86, "density_g_per_cm3": 17.13, "volume_Å3_per_atom": 17.37, "magnetic_order": "antiferromagnetic", "kind_of_order_is_decided_in_this_method": true, "net_moment_μB_per_formula_unit": 0.0, "formation_energy_with_spin_orbit_eV_per_atom": -0.087, "band_gap_with_spin_orbit_eV": 0.0, "states_at_fermi_level_with_spin_orbit_per_eV_per_atom": 0.36, "dimensions_of_bonding": 3, "is_polar": false, "nearest_neighbours_Å": {"Au–Au": 2.91, "Mn–Au": 2.91}, "neighbours": {"Mn": "12 Au at 2.91 Å [cuboctahedron]", "Au1": "12 Au at 2.91 Å [cuboctahedron]", "Au2": "2 Mn at 2.91 Å and 10 Au at 2.91 Å [cuboctahedron]"}, "lowest_mixture_of_other_formulas": [{"formula": "MnAu4", "space_group": "I4/m", "share_of_atoms": 0.625, "formation_energy_eV_per_atom": -0.199, "structure_is_from": "the Materials Project"}, {"formula": "Au", "share_of_atoms": 0.375}], "energy_above_that_mixture_meV_per_atom": 43}, "structure": {"cell": {"a": 8.223}, "sites": [["Mn", "4a", 0, 0, 0], ["Au", "4b", 0.5, 0.5, 0.5], ["Au", "24d", 0, 0.25, 0.25]], "relaxed_in": "r²SCAN", "before_relaxation": {"source": "a calculated one from the Alexandria database", "space_group": "Fm-3m", "cell": {"a": 8.295}, "sites": [["Mn", "4a", 0, 0, 0], ["Au", "4b", 0.5, 0.5, 0.5], ["Au", "24d", 0, 0.25, 0.25]]}}, "repeats": [{"of": "relaxation and ground state", "report": ["VASP relaxed MnAu₇ again in r²SCAN, from our DFT code's structure but with its own starting spins, with VASP's own PAW files and energies of the elements. Our DFT code's values are in brackets.", "It has space group Fm-3m, with a = 8.227 Å (8.223 Å).", "Formation energy: −0.081 eV per atom (−0.081).", "Volume: 17.40 Å³ per atom (17.37).", "Gap: 0.00 eV (0.00).", "Net moment: 0.00 μB per formula unit (0.00).", "Largest site moment: 4.44 μB (4.43).", "Magnetism: antiferromagnetic, with no net moment. Spins are opposed in 2/3 of the Mn–Mn pairs at 5.82 Å and in none at 8.23 Å. The spins form alternating (100) layers, 4.1 Å apart. The moments within atomic spheres, whose radii are about 0.4 of each atom's shortest bond and so grow with it, are Mn ±4.44 μB.", "This is the lowest state found from three collinear starts. On the structure relaxed from parallel spins, rougher runs with fewer k-points give the states these energies in meV per Mn, by the share of Mn–Mn pairs that are opposed: this order (2/3 at 5.82 Å), −53; half at 5.82 Å, −33; parallel, 0. With the full k-points, and relaxed only where that promised a gain, this state lies 28 meV per Mn below parallel spins. Relaxing this order promised next to no gain, so its structure is the one to which the parallel start relaxed."], "run_times": {"this_calculation": ["The learned potential PET-OMat, finite-difference Hessian to precondition DFT's relaxation (8 atoms): 27 s on 4 vCPUs (AMD EPYC)."]}}], "notes_on_the_results": {"notes": ["Another structure of this formula, one from Alexandria in space group I4/mmm, lies 34 meV per atom below the crystal. That structure has a formation energy of −0.115 eV per atom and 17.3 Å³ per atom, and is listed with 8 atoms in its primitive cell. On its own mesh of k-points, that structure's gap is zero in r²SCAN."]}, "run_times": {"relaxation_and_ground_state": ["The learned potential PET-OMat, first guess at the structure, which DFT may not use (8 atoms): 8 s on 4 vCPUs (AMD EPYC).", "Our DFT code, r²SCAN single point, 6 runs (spin-polarised): from 4 s (8 atoms, 4×4×4 k-mesh) to 28 s (16 atoms, 108 k-points, light settings) on 4 vCPUs, summing to 2.0 min.", "Our DFT code, r²SCAN single point (16 atoms, 360 k-points, spin-polarised): 16 s on 16 vCPUs (AMD EPYC).", "Our DFT code, r²SCAN relaxation (8 atoms, 7×7×7 k-mesh, spin-polarised, 4 steps): 8 s on 16 vCPUs (Intel Xeon).", "Our DFT code, r²SCAN single point with band energies (16 atoms, 360 k-points, bands at 97 k-points, spin-polarised): 29 s on 16 vCPUs (AMD EPYC).", "Our DFT code, r²SCAN single point with density of states (16 atoms, 64 k-points, 512-point k-mesh for the density of states, spin-polarised): 14 s on 16 vCPUs (AMD EPYC).", "Our DFT code, r²SCAN+SOC single point with density of states (16 atoms, 64 k-points, 512-point k-mesh for the density of states): 52 s on 16 vCPUs (Intel Xeon).", "Together these used 40 vCPU-minutes."]}}